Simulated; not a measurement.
{"formula": "Y12Co6Sn", "space_group": "Im-3", "property": "electric field gradients and quadrupole couplings", "method": {"name": "r²SCAN", "program": "dft", "known_error": "In our tests on 74 crystals, none a known magnet or with a U, 83 quadrupole couplings lay typically 10% from the measured ones, but small ones can be far off, and in four salts with nearly degenerate d orbitals Fe's Mössbauer splittings were mostly 1.6 to 3 times too large."}, "notes": ["The gradients are for atoms at rest. Vzz is the tensor's principal value of largest size. A coupling is the size of eQVzz/h, for the isotope's tabulated quadrupole moment Q (Stone, IAEA, INDC(NDS)-0833, 2021).", "Spin–orbit coupling is left out, which can move the gradients at and beside Sn. In our tests it moved some heavy elements' by next to nothing, and Bi's in Bi₂Se₃ by over half.", "The gradients are those of the magnetic state, whose order, uneven filling of the orbitals or slight distortion can give a site a gradient or an asymmetry that the structure's symmetry forbids. Where it makes a site's atoms differ, the largest is given. An NQR line leaves out the hyperfine field of that order, which would split it.", "The remaining notes are on the crystal's structure and ground state.", "r²SCAN puts the magnetic metals Cr, Fe and Co too low in energy beside many of their compounds, so one that has been made can seem unstable, most of all where that element is among its competing phases.", "r²SCAN can give a metal moments that are too large, or that the real one lacks, and can choose the wrong order."], "caution": "Some of these results are doubtful; see the notes after them.", "values": {"sites": {"Y": {"Vzz_1e21_V_per_m2": -4.59, "asymmetry": 0.34}, "Co": {"Vzz_1e21_V_per_m2": 6.1, "asymmetry": 0.86, "Vzz_axis": "along ⟨100⟩ (towards a neighbouring Co)", "isotope": "59Co", "quadrupole_coupling_size_MHz": 61.9, "highest_NQR_line_MHz": 12.2}, "Sn": {"Vzz_1e21_V_per_m2": 0.0}}}, "structure": {"cell": {"a": 9.727}, "sites": [["Y", "24g", 0, 0.1931, 0.3024], ["Co", "12e", 0.1108, 0, 0.5], ["Sn", "2a", 0, 0, 0]], "relaxed_in": "r²SCAN", "starting_structure": "a calculated one from the Alexandria database"}, "ground_state": {"method": "r²SCAN", "program": "dft", "energy_above_hull_meV_per_atom": 13, "magnetic_order": "ferrimagnetic"}, "notes_on_the_results": {"notes": ["By Löwdin's projections, Co's d orbitals hold 7.95 electrons, and dxy + dx²−y² − (dxz + dyz)/2 − dz² is +0.16, with z along the axis of Vzz. These counts move charge from anions to cations, so they compare only between sites with like neighbours, and to about 0.03 electron. A positive imbalance makes Vzz more positive, but uneven p orbitals, which aren't counted, often outweigh it.", "At Y, a coarser mesh of k-points may change the gradient by up to a quarter, or by 0.04 × 10²¹ V/m² where it is small.", "Where the asymmetry is near 1, Vzz's sign and axis say little."]}, "run_times": {"this_property": ["r²SCAN single point with electric field gradients, 2 runs (19 atoms, spin-polarised): 43 s (6×6×6 k-mesh) and 83 s (8×8×8 k-mesh) on 16 vCPUs (AMD EPYC).", "r²SCAN single point (19 atoms, 6×6×6 k-mesh, spin-polarised): 66 s on 16 vCPUs (AMD EPYC).", "Together these used 51 vCPU-minutes."]}}